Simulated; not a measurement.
{"property": "cleavage", "host": "Ir3Ta", "host_structure": "L1₂", "plane": "(1 0 0)", "series": ["The cleavage of L1₂ Ir3Ta", "The cleavage of L1₂ crystals on (1 0 0)"], "definition": "The work of separation is the energy to part the crystal at a cut, per unit area, and so is the sum of the two new faces' energies. The rigid one moves the two sides apart with no atom relaxed, and the traction is its slope with the opening. The cut is the one with the lowest relaxed work that was found in the plane's own cell, and the lowest work also counts any wider cell that was searched. Griffith's toughness is the stress intensity at which a sharp mode-I crack on this plane releases the lowest work, by anisotropic elasticity in plane strain. It is given as a range over the directions of the crack's front. It leaves out lattice trapping and plastic flow, so a ductile metal's real toughness is far higher. The z axis is the plane's normal, so a slab's upper face is (1 0 0).", "method": "r²SCAN in VASP 6.6.1 (a patched build), on 16 atoms that are 15.6 Å thick, in a cell of 3.90 × 3.90 Å, with about 12.5 Å of vacuum once they're apart. The learned potential PET-MAD ranked 3 cuts of the plane's own cell, and searched the lowest for other forms, in 92 relaxations from shakes and bursts of heat. It searched 2 doubled cells and the 2×2 one likewise, for reconstructions and stepped cuts, in 1626 more. r²SCAN then relaxed the starts that are listed, and every value and structure here is DFT's. No atom was added or removed, and a reconstruction of a longer period would be missed. Proposed forms in which a layer peels off were left out, since in a metastable crystal they begin another phase. So were clean faces on which the search's heat or hard shakes had put an atom on another element's site, or sunk one metal below another, which takes diffusion. The slab's middle, with 4 of its atoms, was held as in the crystal. The rest was relaxed on 64 k-points, and the energy is on 144 k-points, with Methfessel–Paxton smearing of 0.2 eV and, where its faces differ, a dipole correction. A relaxation had that only if the slab has a gap and its two vacuum levels differ by over 1 eV. The closed cell has the same points in the plane, and its cut was opened by lengthening its third vector, with fewer points along that as it opens, which can move the curve's tail by up to 3% of the work. All values are from plane waves to 600 eV and the PAW datasets Ir_sv_GW and Ta_sv_GW. Stresses were corrected for the basis's Pulay stress. Moments, parallel on each face, were tried on any d elements among the atoms that lose bonds. A magnetic state is given if it's over 4 meV lower, so where moments are just setting in, a traction can be too high by a few per cent of the peak. PBEsol, RPBE and r²SCAN+rVV10 repeated the key energies, and the traction at r²SCAN's peak, as single points on its structures, strained to their own lattices, but for r²SCAN+rVV10, which is on r²SCAN's. The other functionals had the starting moments of r²SCAN's magnetic states, and tried no others. Bader's charges are from critic2. Neighbours are listed out to 3.36 Å, or to 1.22 times the nearest one's distance if that is more, and gaps are those on the k-mesh. There is no spin–orbit coupling, zero-point motion or temperature.", "known_errors": "The main method missed its check against published measurements, most of them taken from abstracts or at second hand: Griffith's toughness was off by 64% (1.3 MPa√m) at the median of 12 measured planes of metallic crystals, and too low in 9, as plastic flow adds to the real one, and the order was right in 60% of the pairs whose measurements differ by over 30%. The plane of lowest toughness was one that is seen to cleave most readily in 36 of 47 crystals. In a sample of planes, a finer k-mesh or a thicker slab moved the work by under 1%, but by 3% where a face reconstructs deeply. Single points in a second code, our DFT code, on the same structures gave most works within 2%, and all within about 4%. With dispersion a slab still attracts its images: twice the vacuum raised such functionals' works by up to 0.013 J/m², which is 3% of a layered crystal's. A harder search of the wider cells was then added wherever a wider form competes, except in metallic elements, but such a plane may have a still lower one. The traction is that of the cut of the lowest rigid work, and on the learned potential another cut's peak is over 10% lower in 4% of planes.", "rigid_work_of_separation_J_per_m2": {"r2SCAN": 7.45, "PBEsol": 7.64, "RPBE": 6.34, "r2SCAN+rVV10": 8.27}, "relaxed_work_of_separation_J_per_m2": {"r2SCAN": 7.15, "PBEsol": 7.36, "RPBE": 6.08, "r2SCAN+rVV10": 7.95}, "agreement_on_the_lowest_work": "The methods span 1.87 J/m², or 26% of their mean size.", "peak_traction_GPa": {"r2SCAN": 50.6, "PBEsol": 51.4, "RPBE": 44.2, "r2SCAN+rVV10": 52.8}, "agreement_on_the_traction": "The methods span 8.6 GPa, or 17% of their mean size.", "opening_at_the_peak_r2SCAN_ang": 0.6, "Griffith_toughness_r2SCAN_MPa_sqrt_m": [2.02, 2.04], "stiffness_along_the_normal_r2SCAN_GPa": 585, "cut": {"bonds_broken_in_the_cell": "4 Ir–Ta of 2.76 Å, 4 Ir–Ir of 2.76 Å", "outermost_atoms": "1 Ir + 1 Ta on the upper face and 2 Ir on the lower", "gap_between_its_atomic_planes_ang": 1.95, "bonds_broken_per_nm2": 52.7, "rigid_work_per_broken_bond_r2SCAN_eV": 0.88}, "perfect_crystal_r2SCAN": {"space_group": "Pm-3m (221)", "conventional_cell_to_which_the_indices_refer": {"a_ang": 3.897}, "atoms": [{"element": "Ir", "neighbours_ang": "8 Ir at 2.756, 4 Ta at 2.756", "bader_charge_e": -0.59}, {"element": "Ta", "neighbours_ang": "12 Ir at 2.756", "bader_charge_e": 1.77}]}, "rigid_opening_r2SCAN": {"columns": ["opening_ang", "energy_J_per_m2", "traction_GPa"], "rows": ["0 | 0.0 | 0.03", "0.15 | 0.216 | 26.5", "0.3 | 0.738 | 41.6", "0.45 | 1.423 | 48.7", "0.6 | 2.173 | 50.6", "0.8 | 3.163 | 47.9", "1.05 | 4.272 | 40.5", "1.4 | 5.479 | 28.5", "1.9 | 6.521 | 14.2", "2.6 | 7.131 | 4.92", "3.6 | 7.381 | 1.07", "apart | 7.445 | –"]}, "starts_on_the_coarser_mesh_r2SCAN": [{"start": "the rigid cut", "work_J_per_m2": 7.15, "ended": "as the one given"}, {"start": "the rigid cut", "cut": {"bonds_broken_in_the_cell": "8 Ir–Ir of 2.76 Å, 4 Ir–Ta of 2.76 Å", "outermost_atoms": "1 Ir on both faces", "shape": "it shares one atomic plane's atoms between the sides"}, "work_J_per_m2": 8.34}, {"start": "a shake of the best", "work_J_per_m2": 7.15}], "relaxed_slab_r2SCAN": {"work_function_eV": {"upper_face": 5.08, "lower_face": 4.97}, "outermost_atoms_of_the_upper_face": [{"element": "Ir", "depth_ang": 0.0, "moved_outwards_ang": -0.06, "moved_sideways_ang": 0.0, "neighbours_ang": "4 Ir at 2.703, 4 Ta at 2.756", "bader_charge_e": -0.96}, {"element": "Ta", "depth_ang": 0.01, "moved_outwards_ang": -0.07, "moved_sideways_ang": 0.0, "neighbours_ang": "4 Ir at 2.696, 4 Ir at 2.756", "bader_charge_e": 1.53}, {"element": "Ir", "depth_ang": 1.87, "moved_outwards_ang": 0.01, "moved_sideways_ang": 0.0, "neighbours_ang": "2 Ta at 2.696, 2 Ir at 2.703, 4 Ir at 2.756, 2 Ir at 2.771, 2 Ta at 2.787", "bader_charge_e": -0.57}], "outermost_atoms_of_the_lower_face": [{"element": "Ir", "depth_ang": 0.0, "moved_outwards_ang": -0.12, "moved_sideways_ang": 0.0, "neighbours_ang": "2 Ta at 2.625, 2 Ir at 2.693, 4 Ir at 2.756", "bader_charge_e": -0.42}, {"element": "Ta", "depth_ang": 1.76, "moved_outwards_ang": 0.07, "moved_sideways_ang": 0.0, "neighbours_ang": "4 Ir at 2.625, 4 Ir at 2.757, 4 Ir at 2.818", "bader_charge_e": 1.79}, {"element": "Ir", "depth_ang": 1.86, "moved_outwards_ang": -0.03, "moved_sideways_ang": 0.0, "neighbours_ang": "4 Ir at 2.693, 4 Ir at 2.747, 4 Ta at 2.757", "bader_charge_e": -0.43}], "structure": {"cell_ang": [[3.897, 0.0, 0.0], [0.0, 3.897, 0.0], [0.0, 0.0, 26.1]], "atoms_ang": ["Ir 0.000 -1.948 6.367", "Ir -1.948 0.000 6.367", "Ir -1.948 -1.948 8.226", "Ta 0.000 0.000 8.126", "Ir 0.000 -1.948 10.162", "Ir -1.948 0.000 10.162", "Ir -1.948 -1.948 12.095", "Ta 0.000 0.000 12.095", "Ir 0.000 -1.948 14.044", "Ir -1.948 0.000 14.044", "Ir -1.948 -1.948 15.985", "Ta 0.000 0.000 15.962", "Ir 0.000 -1.948 17.955", "Ir -1.948 0.000 17.955", "Ir -1.948 -1.948 19.828", "Ta 0.000 0.000 19.818"]}}, "run_times": ["r²SCAN relaxation of the crystal, in VASP (4 atoms): 251 s on 16 vCPUs (AMD EPYC).", "a search of cuts and their faces on the learned potential PET-MAD (16 atoms): 243 s on 16 vCPUs (Intel Xeon).", "r²SCAN relaxation of a slab, in VASP, 2 runs (16 atoms): 689 to 1,598 s each on 16 vCPUs (AMD EPYC).", "r²SCAN trial of moments, in VASP (16 atoms): 1,390 s on 16 vCPUs (AMD EPYC).", "r²SCAN relaxation of a slab, from a shake, in VASP (16 atoms): 2,452 s on 16 vCPUs (AMD EPYC).", "r²SCAN single point of a slab, in VASP, 4 runs (16 atoms): 408 to 2,662 s each on 16 vCPUs (AMD EPYC).", "r²SCAN single point of the closed cell, in VASP (16 atoms): 553 s on 16 vCPUs (AMD EPYC).", "r²SCAN single point of a partly opened cut, in VASP, 10 runs (16 atoms): 447 to 988 s each on 16 vCPUs (AMD EPYC).", "PBEsol relaxation of the crystal, in VASP (4 atoms): 76 s on 16 vCPUs (AMD EPYC).", "PBEsol single point of the closed cell, in VASP (16 atoms): 302 s on 16 vCPUs (AMD EPYC).", "PBEsol single point of a slab, in VASP, 2 runs (16 atoms): 497 to 1,387 s each on 16 vCPUs (AMD EPYC, Intel Xeon).", "PBEsol single point of a partly opened cut, in VASP (16 atoms): 505 s on 16 vCPUs (AMD EPYC).", "RPBE relaxation of the crystal, in VASP (4 atoms): 79 s on 16 vCPUs (AMD EPYC).", "RPBE single point of the closed cell, in VASP (16 atoms): 319 s on 16 vCPUs (Intel Xeon).", "RPBE single point of a slab, in VASP, 2 runs (16 atoms): 616 to 750 s each on 16 vCPUs (AMD EPYC).", "RPBE single point of a partly opened cut, in VASP (16 atoms): 611 s on 16 vCPUs (AMD EPYC).", "r²SCAN+rVV10 single point of the closed cell, in VASP (16 atoms): 433 s on 16 vCPUs (AMD EPYC).", "r²SCAN+rVV10 single point of a slab, in VASP, 2 runs (16 atoms): 1,151 to 1,293 s each on 16 vCPUs (AMD EPYC).", "r²SCAN+rVV10 single point of a partly opened cut, in VASP (16 atoms): 732 s on 16 vCPUs (AMD EPYC).", "a search of faces in a wider cell on the learned potential PET-MAD, 6 runs (32 to 64 atoms): 452 to 2,889 s each on 16 vCPUs (AMD EPYC, Intel Xeon).", "r²SCAN phonons and stiffness of the unstrained crystal, in VASP (32 atoms): 2,656 s on 32 vCPUs (AMD EPYC)."]}